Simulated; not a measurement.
{"formula": "Pd7Au2", "space_group": "P-31m", "property": "relaxed structure and formation energy", "method": {"name": "r²SCAN", "program": "dft", "known_error": "On alloys and other crystals with few anions or none in our tests, it missed measured formation enthalpies by 0.05 eV per atom and volumes by 1.5% on average. Its competing phases and elements may have used any of our builds. Put on one zero, their energies agreed within 0.13 meV per atom in nine of ten, but about one magnetic run in fifty ended in another state."}, "notes": ["A learned potential took the relaxation's first steps, and DFT finished it. No distortion of lower symmetry was looked for, except any that an order of spins or orbitals brings, so the crystal may be unstable against one.", "The values with spin–orbit coupling rest on a further run, with no atom moved and the spins started along c. All the others leave it out.", "The hull is built from a list of measured and predicted phases of these elements, in the same method. Most of those were relaxed by a learned potential and then loosely by DFT, which in a few left the potential's cell as it was.", "In our tests the cohesive energies of 22 transition metals missed by 0.4 eV per atom on average, and a compound carries its elements' errors in proportion.", "The states at the Fermi level are averaged over about 0.1 eV.", "A label such as Pd1 counts that element's sites, in the structure's order.", "The formation energy is relative to fcc Pd (ferromagnetic in r²SCAN, unlike the real metal; the moments lower that metal by about 10 meV per Pd atom) and fcc Au.", "Our list of phases has no other structure of this formula, so none was compared."], "caution": "Some of these results are doubtful; see the notes after them.", "structure": {"cell": {"a": 4.844, "c": 6.874}, "sites": [["Pd", "1a", 0, 0, 0], ["Pd", "6k", 0.3319, 0, 0.3368], ["Au", "2c", "1/3", "2/3", 0]], "relaxed_in": "r²SCAN", "before_relaxation": {"source": "a calculated one from the Alexandria database", "space_group": "P-31m", "cell": {"a": 4.894, "c": 6.925}, "sites": [["Pd", "1a", 0, 0, 0], ["Pd", "6k", 0.3318, 0, 0.3366], ["Au", "2c", "1/3", "2/3", 0]]}}, "values": {"formation_energy_eV_per_atom": -0.032, "energy_above_hull_meV_per_atom": 17, "cohesive_energy_eV_per_atom": 3.98, "band_gap_eV": 0.0, "states_at_fermi_level_per_eV_per_atom": 1.09, "unenhanced_sommerfeld_coefficient_mJ_per_K2_per_mol_of_atoms": 2.58, "density_g_per_cm3": 13.54, "volume_Å3_per_atom": 15.52, "magnetic_order": "ferromagnetic", "kind_of_order_is_decided_in_this_method": false, "net_moment_μB_per_formula_unit": 1.97, "formation_energy_with_spin_orbit_eV_per_atom": -0.04, "band_gap_with_spin_orbit_eV": 0.0, "states_at_fermi_level_with_spin_orbit_per_eV_per_atom": 1.21, "dimensions_of_bonding": 3, "is_polar": false, "nearest_neighbours_Å": {"Pd–Pd": 2.76, "Au–Au": 2.8, "Pd–Au": 2.8}, "neighbours": {"Pd1": "6 Au at 2.80 Å and 6 Pd at 2.82 Å [cuboctahedron]", "Pd2": "10 Pd at 2.76 to 2.82 Å and 2 Au at 2.82 Å [cuboctahedron]", "Au": "3 Au at 2.80 Å and 9 Pd (3 at 2.80 and 6 at 2.82 Å) [cuboctahedron]"}, "lowest_mixture_of_other_formulas": [{"formula": "Pd3Au", "space_group": "Pm-3m", "share_of_atoms": 0.889, "formation_energy_eV_per_atom": -0.055, "structure_is_from": "the Materials Project"}, {"formula": "Pd", "share_of_atoms": 0.111}], "energy_above_that_mixture_meV_per_atom": 17}, "notes_on_the_results": {"notes": ["The relaxed crystal is itself among the listed phases, one from Alexandria.", "The magnetic order is undecided, since the lowest states are too close to rank with confidence. DFT often gives a metal weak moments that the real one lacks, so this one's may not be real."]}, "run_times": {"relaxation_and_ground_state": ["The learned potential PET-MAD, first guess at the structure, which DFT may not use (9 atoms): 9 s on 4 vCPUs (Intel Xeon).", "r²SCAN single point, 6 runs (9 atoms): from 5 s (320 k-points, light settings) to 23 s (700 k-points, spin-polarised) on 4 vCPUs, summing to 70 s.", "r²SCAN relaxation (9 atoms, 294 k-points, spin-polarised, 5 steps): 25 s on 4 vCPUs (Intel Xeon Platinum 8375C).", "r²SCAN single point, 5 runs (spin-polarised, light settings): from 51 s to 4.0 min (both of those: 9 atoms, 320 k-points) on 4 vCPUs (Intel Xeon), summing to 9.6 min.", "r²SCAN single point, 3 runs (spin-polarised): from 14 s (9 atoms, 648 k-points) to 24 s (18 atoms, 324 k-points) on 16 vCPUs (AMD EPYC), summing to 57 s.", "r²SCAN single point (9 atoms, 648 k-points): 17 s on 4 vCPUs (AMD EPYC).", "r²SCAN single point with band energies (9 atoms, 648 k-points, bands at 185 k-points, spin-polarised): 23 s on 16 vCPUs (Intel Xeon).", "r²SCAN single point with density of states (9 atoms, 180 k-points, 1,440-point k-mesh for the density of states, spin-polarised): 13 s on 16 vCPUs (AMD EPYC).", "r²SCAN+SOC single point with density of states (9 atoms, 180 k-points, 1,440-point k-mesh for the density of states): 36 s on 16 vCPUs (AMD EPYC).", "Together these used 81 vCPU-minutes."]}}